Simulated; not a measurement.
{"formula": "Ag2ReBr6", "space_group": "R-3", "property": "altermagnetism and spin splitting", "method": {"name": "r²SCAN+rVV10", "program": "dft", "known_error": "Its classing of a given order agreed with a second analysis for all 137 antiferromagnets in our tests, so it is as sure as the calculated order and structure."}, "notes": ["These values belong to the calculated collinear order, which may well not be the real one, and another order would have others.", "The values leave out spin–orbit coupling.", "The remaining notes are on the crystal's structure and ground state.", "Without a U, the gap in r²SCAN+rVV10 of a compound with moments on an open d shell can be several times too narrow.", "With spin–orbit coupling a gap in r²SCAN+rVV10 is usually too narrow, so it needn't be nearer the real one than the gap without.", "The magnetic orders were compared without spin–orbit coupling, which is strong on Re, and can change which is lowest.", "r²SCAN+rVV10 can choose the wrong magnetic order, or give one to a crystal that really has none."], "caution": "The crystal's structure or ground state is in some doubt; see the notes after the results.", "structure": {"cell": {"a": 6.871, "c": 17.711}, "sites": [["Ag", "6c", 0, 0, 0.3051], ["Re", "3a", 0, 0, 0], ["Br", "18f", 0.0317, 0.3127, 0.083]], "relaxed_in": "r²SCAN+rVV10", "starting_structure": "a calculated one, made by putting other elements into a structure from the Materials Project or the Crystallography Open Database and relaxing it with the learned potential PET-OMat"}, "values": {"is_altermagnet": false, "largest_spin_moment_within_a_sphere_μB": 1.93}, "ground_state": {"method": "r²SCAN+rVV10", "program": "dft", "energy_above_hull_meV_per_atom": 0, "magnetic_order": "antiferromagnetic"}, "notes_on_the_results": {"notes": ["In the calculated order, spins are opposed in 2/3 of the Re–Re pairs at 6.87 Å and in 2/3 at 7.11 Å. The real crystal's pattern can be another.", "It isn't an altermagnet, since a translation takes one spin's atoms to the other's, which makes the two spins' bands the same at every k-point. None of the orders that were searched is one.", "The remaining notes are on the crystal's structure and ground state.", "The crystal's relaxation moved far from the starting structure.", "A non-collinear magnetic order, of which none was calculated, is likely to be lower.", "In its magnetic order, a distortion shifts atoms by up to 0.01 Å, which is averaged out in the structure that is given."]}}